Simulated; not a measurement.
{"formula": "La12Ga6C", "space_group": "R-3", "property": "plasma frequency and Fermi velocity", "method": {"name": "r²SCAN", "program": "The DFT code and BoltzTraP2 26.3.1", "known_error": "In our tests on 28 metals, its plasma frequencies missed the measured ones by 13% in the median and were mostly too high, most of all in the magnets Fe and FeSn, at 1.7 and 2.6 times the measured."}, "notes": ["BoltzTraP2 interpolated the bands from 1249 irreducible k-points. The sums over the Fermi surface are at 300 K, without spin–orbit coupling. The plasma frequency is Drude's, unscreened. All electrons are taken to have one mean free path λ, which isn't calculated. Correlations that make electrons heavier are left out.", "These are the figures of the magnetic order that is given, and can change much with that order."], "caution": "The crystal's structure or ground state is in some doubt; see the notes after the results.", "structure": {"cell": {"a": 12.231, "c": 13.58}, "sites": [["La", "18f", 0.0392, 0.2064, 0.3874], ["La", "18f", 0.0501, 0.8597, 0.8879], ["Ga", "18f", 0.0111, 0.4096, 0.261], ["C", "3a", 0, 0, 0]], "relaxed_in": "r²SCAN", "starting_structure": "a calculated one from the Alexandria database"}, "values": {"plasma_frequency_eV": 1.36, "rms_fermi_velocity_1e5_m_per_s": 1.89, "resistivity_times_mean_free_path_1e-16_ohm_m2": 53.9, "lowest_plasma_frequency_eV": 1.33, "highest_plasma_frequency_eV": 1.42, "resistivity_times_mean_free_path_along_best_axis_1e-16_ohm_m2": 51.6, "resistivity_times_mean_free_path_along_worst_axis_1e-16_ohm_m2": 55.1, "spin_polarisation_of_current_percent": 3}, "ground_state": {"method": "r²SCAN", "program": "dft", "energy_above_hull_meV_per_atom": 72, "magnetic_order": "ferromagnetic", "kind_of_order_is_decided_in_this_method": false}, "notes_on_the_results": {"notes": ["The plasma frequency is 1.33 eV in the ab plane and 1.42 along c, with a root mean square of 1.36.", "The resistivity times λ is 55.1 × 10⁻¹⁶ Ω m² in the ab plane and 51.6 along c, with a harmonic mean of 53.9.", "The mean plasma frequency is 0.98 eV for the majority spin and 0.95 eV for the minority spin, which add in squares. In these sums the two spins have 0.36 and 0.25 states per eV and atom, with root-mean-square velocities of 1.78 and 2.04 × 10⁵ m/s. With one relaxation time, the current's spin polarisation is 3%, in favour of the majority spin.", "The remaining notes are on the crystal's structure and ground state.", "The magnetic order is undecided, since a rougher run with opposed spins, which are slight within the atomic spheres, ended near or below parallel spins and wasn't followed up. DFT often gives a metal weak moments that the real one lacks, so this one's may not be real."]}, "run_times": {"this_property": ["r²SCAN single point with band energies, 10 runs (19 atoms, 160 k-points, spin-polarised): from 2.0 min (bands at 78 k-points) to 7.1 min (bands at 624 k-points) on 16 vCPUs, summing to 44 min.", "BoltzTraP2, band interpolation and Boltzmann transport, 5 runs (19 atoms): from 3 s (23 bands, 26 irreducible k-points) to 12 s (24 bands, 1,249 irreducible k-points) on 4 vCPUs (AMD EPYC), summing to 27 s.", "Together these used 12 vCPU-hours."]}}